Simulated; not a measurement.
{"formula": "Ag2ZnAlF7", "space_group": "Imma", "property": "surface energy and band edges", "of": {"face": "(1 0 1)", "terminations": ["half a plane of F, with 2 F at 0.22 Å and 2 F at 0.75 Å beneath it as cut", "half a plane of F, with F at 0.59 Å beneath it as cut"]}, "method": {"name": "r²SCAN on a slab", "program": "dft"}, "notes": ["The cut leaves half of one plane on each side, and a face that ends in a whole plane can have very different values.", "The slab's two sides differ, so its energy and stress are their means, and any pair of numbers is in the order of the terminations.", "The slab is bare and stoichiometric. A learned potential (PET-OMat) chose its cut.", "The remaining notes are on the crystal's structure and ground state.", "r²SCAN puts Cu's and Ag's filled d levels too high, so such a compound's gap is typically 1 to 2 eV too narrow, and can close."], "caution": "Some of these results are doubtful; see the notes after them.", "structure": {"cell": {"a": 7.204, "b": 10.119, "c": 7.611}, "sites": [["Ag", "4a", 0, 0, 0], ["Ag", "4c", 0.25, 0.25, 0.25], ["Zn", "4d", 0.25, 0.25, 0.75], ["Al", "4b", 0, 0, 0.5], ["F", "4e", 0, 0.25, 0.8639], ["F", "8h", 0, 0.0868, 0.2893], ["F", "16j", 0.1801, 0.1105, 0.5718]], "relaxed_in": "r²SCAN", "starting_structure": "a calculated one from the Materials Cloud three-dimensional crystals database, as copied in the data set Massive Atomic Diversity", "slab": {"atoms": 66, "thickness_A": 15.7, "surface_cell": {"a": 7.28, "b": 7.28, "gamma": 88.0}}}, "values": {"mean_surface_energy_J_per_m2": null, "ionisation_energy_eV": null, "electron_affinity_eV": null}, "ground_state": {"method": "r²SCAN", "program": "dft", "energy_above_hull_meV_per_atom": 1, "magnetic_order": "none"}, "notes_on_the_results": {"notes": ["As cut, the slab has an electric field inside, from a polar cut or from charge that passes between its sides, and it wasn't relaxed. Another termination of this face needn't have one. Such a field tilts a slab's levels, and makes its energy depend on its thickness. So its figures are unreliable, and none is given as a value.", "The cut breaks 13.2 Ag–F (2.37 to 2.62 Å), 3.8 Zn–F (2.00 to 2.02 Å) and 1.9 Al–F (1.80 Å) bonds per nm², besides 5.7 Ag–F (2.87 Å) contacts, for the two new faces together."], "on_the_method": {"known_error": "None applies, since it gives no value."}}, "run_times": {"this_property": ["The learned potential PET-OMat, first guess at the structure, which DFT may not use (22 atoms): 9 s on 4 vCPUs (Intel Xeon).", "The learned potential PET-OMat, screening and relaxations of candidate slabs, 4 runs (at most 128 atoms): from 2.1 min (1 face) to 7.2 min (12 faces) on 16 vCPUs, summing to 17 min.", "r²SCAN single point, 17 runs: from 10 s (44 atoms, 30 k-points) to 3.1 min (66 atoms, 64 k-points, cell with vacuum) on 16 vCPUs, summing to 15 min.", "r²SCAN single point, 5 runs: from 15 s (22 atoms, 45 k-points) to 23 s (22 atoms, 108 k-points) on 4 vCPUs (AMD EPYC), summing to 95 s.", "r²SCAN relaxation in a fixed cell, 6 runs (cell with vacuum): from 22 s (66 atoms, 6 k-points, 6 steps) to 2.1 min (132 atoms, 6 k-points, 6 steps) on 16 vCPUs, summing to 6.7 min.", "r²SCAN single point with band energies, 3 runs (cell with vacuum): from 46 s (66 atoms, 9 k-points, bands at 13 k-points) to 3.3 min (132 atoms, 6 k-points, bands at 17 k-points) on 16 vCPUs, summing to 5.7 min.", "r²SCAN single point with band energies, 2 runs (22 atoms, bands at 1 k-point): 12 s (3×3×3 k-mesh) and 14 s (45 k-points) on 4 vCPUs (AMD EPYC).", "HSE06 single point with band energies (22 atoms, 45 k-points, bands at 1 k-point): 22 s on 16 vCPUs (Intel Xeon).", "HSE06 single point, 3 runs (cell with vacuum): from 27 s (44 atoms, 4 k-points) to 1.9 min (66 atoms, 6 k-points) on 16 vCPUs (AMD EPYC), summing to 3.8 min.", "Together these used 13 vCPU-hours.", "These runs were for 5 cuts of its faces together."]}}